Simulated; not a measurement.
{"formula": "CoInTaSe3", "space_group": "P2_1/m", "property": "relaxed structure and formation energy", "method": {"name": "r²SCAN", "program": "dft", "known_error": "On magnetic metals in our tests, it missed measured formation enthalpies by 0.08 eV per atom and volumes by 2% on average. Its competing phases and elements may have used any of our builds. Put on one zero, their energies agreed within 0.13 meV per atom in nine of ten, but about one magnetic run in fifty ended in another state."}, "notes": ["A learned potential took the relaxation's first steps, and DFT finished it. No distortion of lower symmetry was looked for, except any that an order of spins or orbitals brings, so the crystal may be unstable against one.", "The values with spin–orbit coupling rest on a further run, with no atom moved and the spins started along c. All the others leave it out.", "The hull is built from a list of measured and predicted phases of these elements, in the same method. Most of those were relaxed by a learned potential and then loosely by DFT, which in a few left the potential's cell as it was.", "In our tests the cohesive energies of 22 transition metals missed by 0.4 eV per atom on average, and a compound carries its elements' errors in proportion.", "The states at the Fermi level are averaged over about 0.1 eV.", "A label such as Se1 counts that element's sites, in the structure's order.", "Our list of phases has no other structure of this formula, so none was compared.", "Without a U, r²SCAN can turn an insulating sulfide or selenide with moments into a metal, as r²SCAN did GaV₄S₈ in our tests, though most such metals had no gap in HSE06 either.", "r²SCAN can give a metal moments that are too large, or that the real one lacks, and can choose the wrong order.", "r²SCAN puts the magnetic metals Cr, Fe and Co too low in energy beside many of their compounds, so this crystal's energy above the hull may be too high."], "caution": "Some of these results are doubtful; see the notes after them.", "structure": {"cell": {"a": 8.251, "b": 3.582, "c": 9.915, "beta": 111.68}, "sites": [["Co", "2e", 0.0268, 0.25, 0.1094], ["In", "2e", 0.4679, 0.25, 0.7904], ["Ta", "2e", 0.9652, 0.25, 0.6833], ["Se", "2e", 0.1808, 0.25, 0.9413], ["Se", "2e", 0.2653, 0.25, 0.3346], ["Se", "2e", 0.833, 0.25, 0.3856]], "relaxed_in": "r²SCAN", "before_relaxation": {"source": "a calculated one from the Alexandria database", "space_group": "P2_1/m", "cell": {"a": 8.275, "b": 3.553, "c": 9.968, "beta": 111.38}, "sites": [["Co", "2e", 0.0283, 0.25, 0.1112], ["In", "2e", 0.4727, 0.25, 0.7968], ["Ta", "2e", 0.9645, 0.25, 0.6823], ["Se", "2e", 0.1771, 0.25, 0.9427], ["Se", "2e", 0.2677, 0.25, 0.3328], ["Se", "2e", 0.8318, 0.25, 0.3864]]}}, "values": {"formation_energy_eV_per_atom": -0.584, "energy_above_hull_meV_per_atom": 113, "cohesive_energy_eV_per_atom": 4.36, "band_gap_eV": 0.0, "states_at_fermi_level_per_eV_per_atom": 0.18, "unenhanced_sommerfeld_coefficient_mJ_per_K2_per_mol_of_atoms": 0.43, "density_g_per_cm3": 7.22, "volume_Å3_per_atom": 22.69, "magnetic_order": "ferromagnetic", "kind_of_order_is_decided_in_this_method": false, "net_moment_μB_per_formula_unit": 1.16, "formation_energy_with_spin_orbit_eV_per_atom": -0.579, "band_gap_with_spin_orbit_eV": 0.0, "states_at_fermi_level_with_spin_orbit_per_eV_per_atom": 0.19, "dimensions_of_bonding": 3, "is_polar": false, "nearest_neighbours_Å": {"Co–Se": 2.37, "Ta–Se": 2.52, "In–Se": 3.04}, "neighbours": {"Co": "4 Se (1 at 2.37, 2 at 2.40 and 1 at 2.44 Å), 2 Ta at 2.71 Å and 2 Co at 2.72 Å [CoSe₄ tetrahedron, angles 97 to 119°]", "In": "7 Se at 3.04 to 3.60 Å and 2 In at 3.58 Å [1 more Se at 4.20 Å]", "Ta": "6 Se at 2.52 to 2.74 Å, 2 Co at 2.71 Å and 2 Ta at 3.58 Å [TaSe₆ octahedron, angles 76 to 107°]", "Se1": "3 Co (2 at 2.40 and 1 at 2.44 Å), 1 Ta at 2.52 Å and 3 In (1 at 3.24 and 2 at 3.60 Å)", "Se2": "1 Co at 2.37 Å, 2 Ta at 2.57 Å and 2 In at 3.41 Å", "Se3": "3 Ta (2 at 2.70 and 1 at 2.74 Å) and 2 In at 3.04 Å"}, "shortest_distances_of_other_pairs_Å": {"In–Ta": 3.88}, "lowest_mixture_of_other_formulas": [{"formula": "TaSe2", "space_group": "R3m", "share_of_atoms": 0.5, "formation_energy_eV_per_atom": -0.939, "structure_is_from": "the Materials Project"}, {"formula": "InSe", "space_group": "P6_3/mmc", "share_of_atoms": 0.333, "formation_energy_eV_per_atom": -0.682, "structure_is_from": "the Materials Project"}, {"formula": "Co", "share_of_atoms": 0.167}], "energy_above_that_mixture_meV_per_atom": 113}, "notes_on_the_results": {"notes": ["Another state ties with parallel spins, which are shown by convention.", "Through its 4 Se, Co shares edges with 2 Co, 3 In and 2 Ta, and corners with 2 Co (Co–Se–Co 97°), 5 In and 1 Ta. Through its 7 Se, In shares faces with 2 In and 1 Ta, edges with 3 Co, 2 In and 1 Ta, and corners with 5 Co and 8 Ta. Through its 6 Se, Ta shares a face with 1 In, edges with 2 Co, 1 In and 4 Ta, and corners with 1 Co and 8 In.", "The formation energy is relative to ferromagnetic fcc Co (lower in r²SCAN than its usual form), tetragonal In, bcc Ta and trigonal Se.", "The magnetic order is undecided, since the lowest states are too close to rank with confidence.", "It has no gap, as the valence and conduction bands overlap, by at least 0.44 eV.", "With spin–orbit coupling it has no gap, as the valence and conduction bands, of both spins together, overlap by at least 0.34 eV. Without it there is none, as they overlap by at least 0.36 eV. The two overlaps come from different k-points, so a change in them needn't all be the coupling's."]}, "run_times": {"relaxation_and_ground_state": ["The learned potential PET-OMat, first guess at the structure, which DFT may not use (12 atoms): 10 s on 4 vCPUs (AMD EPYC).", "r²SCAN single point, 2 runs (12 atoms): 18 s (168 k-points, light settings) and 28 s (40 k-points, spin-polarised) on 4 vCPUs (Intel Xeon).", "r²SCAN single point, 19 runs (spin-polarised, light settings): from 8 s (12 atoms, 168 k-points) to 2.5 min (48 atoms, 48 k-points) on 16 vCPUs, summing to 9.4 min.", "r²SCAN relaxation, 8 runs (spin-polarised): from 39 s (12 atoms, 320 k-points, 5 steps) to 7.7 min (48 atoms, 36 k-points, 10 steps) on 16 vCPUs, summing to 19 min.", "r²SCAN single point, 2 runs (12 atoms, 144 k-points, spin-polarised, light settings): 51 to 77 s each on 16 vCPUs.", "r²SCAN single point with band energies, 4 runs (12 atoms, 480 k-points, spin-polarised): from 35 s (bands at 15 k-points) to 56 s (bands at 251 k-points) on 16 vCPUs, summing to 3.1 min.", "r²SCAN single point with density of states (12 atoms, 70 k-points, 560-point k-mesh for the density of states, spin-polarised): 19 s on 16 vCPUs (AMD EPYC).", "r²SCAN+SOC single point with density of states (12 atoms, 70 k-points, 560-point k-mesh for the density of states): 55 s on 16 vCPUs (AMD EPYC).", "r²SCAN+SOC single point with band energies (12 atoms, 70 k-points, bands at 20 k-points): 27 s on 16 vCPUs (AMD EPYC).", "Together these used 9.6 vCPU-hours."]}}